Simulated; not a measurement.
{"formula": "Ag3Cd4F12", "space_group": "Im-3", "property": "magnetic ordering temperature, exchange couplings and magnons", "method": {"name": "r²SCAN linear response, with a classical Monte Carlo", "program": "The DFT code and UppASD 6.0.2"}, "notes": ["These values belong to the calculated collinear order, which may well not be the real one, and another order would have others.", "The spins are turned slightly, with all the electrons free to relax, and the energy is mapped on E = −Σ J e·e over pairs of unit vectors, so a positive J favours parallel spins.", "The Curie–Weiss temperature is much rougher than an ordering temperature, and can have the wrong sign where couplings compete.", "A coupling's neighbours are the number of such pairs that an atom of its first site has, on average.", "The remaining notes are on the crystal's structure and ground state.", "Without a U, r²SCAN can turn an insulating oxide or halide with moments into a metal.", "r²SCAN can give a metal moments that are too large, or that the real one lacks, and can choose the wrong order."], "caution": "Some of these results are doubtful; see the notes after them.", "values": {"curie_temperature_K": 4.2, "mean_field_temperature_K": 4.9, "curie_weiss_temperature_K": 4.9, "model_keeps_the_order": true, "magnon_bandwidth_meV": 10, "spin_wave_stiffness_meV_Å2": 71, "exchange_stiffness_pJ_per_m": 0.09, "mean_spins_with_what_they_induce_μB": {"Ag": 0.33}, "chief_couplings": [{"pair": "Ag–Ag", "distance_Å": 4.21, "neighbours": 4, "J_meV": 0.02}, {"pair": "Ag–Ag", "distance_Å": 5.96, "neighbours": 8, "J_meV": 0.01}, {"pair": "Ag–Ag", "distance_Å": 7.3, "neighbours": 8, "J_meV": 0.08}, {"pair": "Ag–Ag", "distance_Å": 8.43, "neighbours": 2, "J_meV": 0.14}, {"pair": "Ag–Ag", "distance_Å": 8.43, "neighbours": 2, "J_meV": 0.09}, {"pair": "Ag–Ag", "distance_Å": 8.43, "neighbours": 2, "J_meV": 0.0}]}, "structure": {"cell": {"a": 8.428}, "sites": [["Ag", "6b", 0, 0.5, 0.5], ["Cd", "8c", 0.25, 0.25, 0.25], ["F", "24g", 0, 0.1947, 0.3151]], "relaxed_in": "r²SCAN", "starting_structure": "a calculated one from the Alexandria database"}, "ground_state": {"method": "r²SCAN", "program": "dft", "energy_above_hull_meV_per_atom": 58, "magnetic_order": "ferromagnetic", "kind_of_order_is_decided_in_this_method": false}, "notes_on_the_results": {"notes": ["No d or f shell in it has a moment of over 0.25 μB, so the model takes the atoms with the largest moments for its spins. Such moments needn't act as rigid spins, so its temperatures may be far off.", "An oxide or a halide without a gap is often a false metal, whose couplings can be far from the real crystal's.", "In this calculation it is a metal. Divalent silver is like divalent copper, for which KCuF₃ came out over four times too warm, and it has hardly been tested here.", "All of one atom's couplings add up to: Ag +1.26 meV. The model fades them out between 12 and 24 Å, and each sum is of the faded ones, though the chief couplings are given whole.", "In the model this order is stable against every small turn, so no spiral, canting or other order lies lower.", "Moments this small change their size as they turn, which the model leaves out, so the temperatures may be wrong by a factor of two or more.", "The magnons are from linear spin-wave theory without anisotropy. The higher magnons would be broadened by the electrons' spin flips. The model holds these small moments at a fixed size, so its magnons may be far off.", "The response is on a k-mesh of 343 points, with a smearing of 0.1 eV.", "A metal's distant couplings converge slowly. In our test on 142 metals of up to 16 atoms, by the force theorem, a k-mesh 1.5 times as fine, with the couplings faded out by 36 Å, changed the mean-field temperature by a median 1%. It changed those stiffnesses and magnon speeds that we would give as values by a median 3%, and one in ten by over 14%, and it reversed the order's stability against small turns in 9 of the metals.", "The remaining notes are on the crystal's structure and ground state.", "The magnetic order is undecided, since the lowest states are too close to rank with confidence."]}, "run_times": {"this_property": ["r²SCAN single point (19 atoms, 4×4×4 k-mesh, spin-polarised, light settings): 7 s on 4 vCPUs (AMD EPYC).", "r²SCAN single point with exchange couplings (19 atoms, 7×7×7 k-mesh, spin-polarised): 10 min on 8 vCPUs (Intel Xeon).", "UppASD, classical Heisenberg Monte Carlo temperature scan with the model's ground state and spin waves (3 spins and 840 couplings per cell, supercells of some thousands of spins): 1.7 min on 2 vCPUs (AMD EPYC).", "Together these used 86 vCPU-minutes."]}}